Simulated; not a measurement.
{"formula": "SrAl2(P2O7)2", "space_group": "P-1", "property": "relaxed structure and formation energy", "method": {"name": "r²SCAN", "program": "dft", "known_error": "On oxides and halides in our tests, it missed measured formation enthalpies by 0.07 eV per atom and volumes by 1% on average. Its competing phases and elements may have used any of our builds. Put on one zero, their energies agreed within 0.13 meV per atom in nine of ten, but about one magnetic run in fifty ended in another state."}, "notes": ["A learned potential took the relaxation's first steps, and DFT finished it. No distortion of lower symmetry was looked for, except any that an order of spins or orbitals brings, so the crystal may be unstable against one.", "The hull is built from a list of measured and predicted phases of these elements, in the same method. Most of those were relaxed by a learned potential and then loosely by DFT, which in a few left the potential's cell as it was.", "A label such as Al1 counts that element's sites, in the structure's order.", "The formation energy is relative to fcc Sr (ferromagnetic in r²SCAN, unlike the real metal; the moments lower that metal by about 8 meV per Sr atom), fcc Al, black P (measured enthalpies usually start from red P or else from white P, which lies higher) and O₂ molecules.", "Our list of phases has no other structure of this formula, so none was compared.", "The gap in r²SCAN is typically 20 to 30% too narrow, by our tests."], "structure": {"cell": {"a": 4.694, "b": 6.964, "c": 7.624, "alpha": 89.66, "beta": 87.01, "gamma": 74.29}, "sites": [["Sr", "1a", 0, 0, 0], ["Al", "1b", 0, 0, 0.5], ["Al", "1e", 0.5, 0.5, 0], ["P", "2i", 0.0257, 0.3796, 0.2474], ["P", "2i", 0.3875, 0.2333, 0.6946], ["O", "2i", 0.0937, 0.1845, 0.3436], ["O", "2i", 0.1407, 0.6434, 0.916], ["O", "2i", 0.1803, 0.0976, 0.6953], ["O", "2i", 0.1987, 0.451, 0.6364], ["O", "2i", 0.3023, 0.442, 0.2011], ["O", "2i", 0.358, 0.8205, 0.4378], ["O", "2i", 0.4762, 0.2502, 0.8851]], "relaxed_in": "r²SCAN", "before_relaxation": {"source": "a guess, made by putting other elements into another crystal's structure, and relaxing or resizing it with learned potentials", "space_group": "P-1", "cell": {"a": 4.697, "b": 6.957, "c": 7.644, "alpha": 89.59, "beta": 87, "gamma": 74.29}, "sites": [["Sr", "1a", 0, 0, 0], ["Al", "1b", 0, 0, 0.5], ["Al", "1e", 0.5, 0.5, 0], ["P", "2i", 0.0253, 0.3808, 0.248], ["P", "2i", 0.3873, 0.2322, 0.695], ["O", "2i", 0.0952, 0.186, 0.3448], ["O", "2i", 0.1418, 0.6435, 0.9143], ["O", "2i", 0.1812, 0.0957, 0.6952], ["O", "2i", 0.1982, 0.4496, 0.636], ["O", "2i", 0.3004, 0.4445, 0.2003], ["O", "2i", 0.3569, 0.8206, 0.4363], ["O", "2i", 0.4745, 0.2492, 0.8854]]}}, "values": {"formation_energy_eV_per_atom": -2.826, "energy_above_hull_meV_per_atom": 0, "cohesive_energy_eV_per_atom": 5.79, "band_gap_eV": 6.12, "gap_is_direct": false, "least_direct_gap_eV": 6.16, "density_g_per_cm3": 3.39, "volume_Å3_per_atom": 11.41, "magnetic_order": "none", "dimensions_of_bonding": 3, "is_polar": false, "nearest_neighbours_Å": {"P–O": 1.49, "Al–O": 1.84, "Sr–O": 2.47}, "neighbours": {"Sr": "10 O at 2.47 to 3.27 Å [2 more O at 3.86 Å]", "Al1 and Al2": "6 O at 1.84 to 1.99 Å [AlO₆ octahedron]", "P1 and P2": "4 O at 1.49 to 1.61 Å", "O1": "1 P at 1.50 Å, 1 Al at 1.87 Å (P–O–Al 153°) and 1 Sr at 3.03 Å", "O2 and O3": "1 P at 1.53 to 1.54 Å, 1 Al at 1.86 to 1.96 Å (P–O–Al 130 to 133°) and 1 Sr at 2.47 to 2.58 Å", "O4": "2 P at 1.59 and 1.61 Å (129° apart)", "O5 and O6": "1 P at 1.49 to 1.50 Å and 1 Al at 1.84 to 1.85 Å (P–O–Al 137 to 146°)", "O7": "1 P at 1.55 Å, 1 Al at 1.99 Å (P–O–Al 125°) and 2 Sr at 2.78 and 3.27 Å"}, "shortest_distances_of_other_pairs_Å": {"Sr–P": 3.29, "Sr–Al": 3.63}, "lowest_mixture_of_other_formulas": [{"formula": "AlPO4", "space_group": "P3_221", "share_of_atoms": 0.429, "formation_energy_eV_per_atom": -2.86, "structure_is_from": "the Materials Project"}, {"formula": "AlP3O9", "space_group": "P2_1/c", "share_of_atoms": 0.309, "formation_energy_eV_per_atom": -2.554, "structure_is_from": "the Materials Project"}, {"formula": "Sr2P2O7", "space_group": "Pnma", "share_of_atoms": 0.262, "formation_energy_eV_per_atom": -3.023, "structure_is_from": "the Materials Project"}], "energy_above_that_mixture_meV_per_atom": -18}, "notes_on_the_results": {"notes": ["Through its 10 O, Sr shares edges with 2 Sr, 4 Al and 4 P, and corners with 2 Al and 2 P. Through its 6 O, Al1 shares edges with 2 Sr, and corners with 6 P. Through its 6 O, Al2 shares edges with 2 Sr, and corners with 2 Sr and 6 P. Through its 4 O, P1 shares an edge with 1 Sr, and corners with 3 Al and 1 P (P–O–P 129°). Through its 4 O, P2 shares an edge with 1 Sr, and corners with 1 Sr, 3 Al and 1 P (P–O–P 129°).", "The relaxed crystal is itself among the listed phases, one built by analogy with a form of SrFe₂P₄O₁₄.", "No moments survive from a start with parallel spins.", "The band gap is indirect, from a point near k = (−0.04, 0.27, 0.31) to Γ. The least direct gap lies at Γ. Here k is in the reciprocal axes of the conventional cell."]}, "run_times": {"relaxation_and_ground_state": ["The learned potential PET-MAD, first guess at the structure, which DFT may not use (21 atoms): 13 s on 4 vCPUs (Intel Xeon).", "r²SCAN single point, 2 runs (21 atoms): 9 s (40 k-points, spin-polarised) and 14 s (180 k-points) on 16 vCPUs (AMD EPYC).", "r²SCAN relaxation (21 atoms, 40 k-points, 5 steps): 9 s on 16 vCPUs (AMD EPYC).", "r²SCAN single point with band energies, 2 runs (21 atoms, 40 k-points): 7 s (bands at 30 k-points) and 13 s (bands at 155 k-points) on 16 vCPUs (AMD EPYC).", "r²SCAN single point with band energies (21 atoms, 40 k-points, bands at 15 k-points): 14 s on 4 vCPUs (AMD EPYC).", "Together these used 16 vCPU-minutes."]}}